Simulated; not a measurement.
{"formula": "AgZnGa", "space_group": "C2/m", "property": "electric field gradients and quadrupole couplings", "method": {"name": "r²SCAN", "program": "dft", "known_error": "In our tests on 74 crystals, 83 quadrupole couplings of various elements lay typically 10% from the measured ones, and within 25% four times in five, though small ones can be far off."}, "notes": ["The gradients are for atoms at rest. Vzz is the tensor's principal value of largest size. A coupling is the size of eQVzz/h, for the isotope's tabulated quadrupole moment Q (Stone, IAEA, INDC(NDS)-0833, 2021)."], "caution": "Some of these results are doubtful; see the notes after them.", "structure": {"cell": {"a": 8.638, "b": 3.965, "c": 6.441, "beta": 110.97}, "sites": [["Ag", "4i", 0.1224, 0, 0.4067], ["Zn", "4i", 0.3893, 0, 0.2805], ["Ga", "4i", 0.3396, 0, 0.8662]], "relaxed_in": "r²SCAN", "starting_structure": "a calculated one from the Alexandria database"}, "values": {"sites": {"Ag": {"Vzz_1e21_V_per_m2": -4.5, "asymmetry": 0.59}, "Zn": {"Vzz_1e21_V_per_m2": 1.29, "asymmetry": 0.97, "isotope": "67Zn", "quadrupole_coupling_size_MHz": 3.8, "highest_NQR_line_MHz": 1.01}, "Ga": {"Vzz_1e21_V_per_m2": -4.01, "asymmetry": 0.0, "Vzz_axis": "at 13° to its shortest bond (to Zn)", "isotope": "69Ga", "quadrupole_coupling_size_MHz": 16.6, "highest_NQR_line_MHz": 8.28}}}, "ground_state": {"method": "r²SCAN", "program": "dft", "energy_above_hull_meV_per_atom": 84, "magnetic_order": "none"}, "notes_on_the_results": {"notes": ["By Löwdin's projections, Ga's p orbital along the axis of Vzz holds 0.97 electrons, and the two across it 0.82 each on average. These counts move charge from anions to cations, so they compare only between sites with like neighbours, and to about 0.03 electron. In our tests an imbalance of under 0.2 electron followed the gradient poorly.", "At Ag and Zn, a coarser mesh of k-points may change the gradient by up to a quarter, or by 0.04 × 10²¹ V/m² where it is small.", "Where the asymmetry is near 1, Vzz's sign and axis say little.", "The remaining notes are on the crystal's structure and ground state.", "Another structure of this formula, one from Alexandria in space group P3m1, lies 14 meV per atom below the crystal."]}, "run_times": {"this_property": ["r²SCAN single point with electric field gradients, 2 runs (6 atoms): 21 s (1,944 k-points) and 31 s (3,840 k-points) on 16 vCPUs (Intel Xeon).", "r²SCAN single point (6 atoms, 972 k-points): 78 s on 4 vCPUs (Intel Xeon).", "Together these used 19 vCPU-minutes."]}}